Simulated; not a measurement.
{"formula": "Rb4BiH", "space_group": "Cmcm", "property": "electric field gradients and quadrupole couplings", "method": {"name": "r²SCAN+rVV10", "program": "dft", "known_error": "In our tests on 74 crystals, 83 quadrupole couplings of various elements lay typically 10% from the measured ones, and within 25% four times in five, though small ones can be far off."}, "notes": ["The gradients are for atoms at rest. Vzz is the tensor's principal value of largest size. A coupling is the size of eQVzz/h, for the isotope's tabulated quadrupole moment Q (Stone, IAEA, INDC(NDS)-0833, 2021, and for Bi arXiv:2503.19488). A site's number counts its element's sites in the structure's order. The gradients are calculated with harder PAW data than usual, which can change the gradients at elements other than Bi by about a tenth.", "Spin–orbit coupling is left out, which can move the gradients at and beside Bi. In our tests it moved some heavy elements' by next to nothing, and Bi's in Bi₂Se₃ by over half.", "Our tests had no ²H.", "The remaining notes are on the crystal's structure and ground state.", "Without spin–orbit coupling, the gap in r²SCAN+rVV10 of a compound of Pb, Bi or Po can be far wider than the real one, as it is in PbTe and Bi₂Te₃.", "With spin–orbit coupling a gap in r²SCAN+rVV10 is usually too narrow, so it needn't be nearer the real one than the gap without."], "caution": "Some of these results are doubtful; see the notes after them.", "values": {"sites": {"Rb1": {"Vzz_1e21_V_per_m2": -5.44, "asymmetry": 0.15, "isotope": "87Rb", "quadrupole_coupling_size_MHz": 17.6, "highest_NQR_line_MHz": 8.81}, "Rb2": {"Vzz_1e21_V_per_m2": -2.34, "asymmetry": 0.1, "isotope": "87Rb", "quadrupole_coupling_size_MHz": 7.54, "highest_NQR_line_MHz": 3.78}, "Rb3": {"Vzz_1e21_V_per_m2": -1.54, "asymmetry": 0.92, "isotope": "87Rb", "quadrupole_coupling_size_MHz": 4.97, "highest_NQR_line_MHz": 2.81}, "Bi": {"Vzz_1e21_V_per_m2": -11.0, "asymmetry": 0.08, "Vzz_axis": "along a", "isotope": "209Bi", "quadrupole_coupling_size_MHz": 112, "highest_NQR_line_MHz": 18.6}, "H": {"Vzz_1e21_V_per_m2": -0.09, "asymmetry": 0.33, "isotope": "2H", "quadrupole_coupling_size_MHz": 0.0062, "highest_NQR_line_MHz": 0.0052}}}, "structure": {"cell": {"a": 6.114, "b": 19.409, "c": 7.965}, "sites": [["Rb", "4a", 0, 0, 0], ["Rb", "4c", 0, 0.4254, 0.25], ["Rb", "8f", 0, 0.1927, 0.0088], ["Bi", "4c", 0, 0.6254, 0.25], ["H", "4c", 0, 0.9016, 0.25]], "relaxed_in": "r²SCAN+rVV10", "starting_structure": "a calculated one from the Alexandria database"}, "ground_state": {"method": "r²SCAN+rVV10", "program": "dft", "energy_above_hull_meV_per_atom": 17, "magnetic_order": "none"}, "notes_on_the_results": {"notes": ["By Löwdin's projections, Bi's p orbital along the axis of Vzz holds 1.59 electrons, and the two across it 1.55 each on average. These counts move charge from anions to cations, so they compare only between sites with like neighbours, and to about 0.03 electron. In our tests an imbalance of under 0.2 electron followed the gradient poorly.", "Where the asymmetry is near 1, Vzz's sign and axis say little."]}, "run_times": {"this_property": ["r²SCAN+rVV10 single point with electric field gradients (12 atoms, 96 k-points, 800 eV cutoff): 79 s on 4 vCPUs (Intel Xeon).", "r²SCAN+rVV10 single point (12 atoms, 96 k-points): 45 s on 4 vCPUs (Intel Xeon).", "Together these used 8.3 vCPU-minutes."]}}